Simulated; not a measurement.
{"formula": "ZnMn2F6", "space_group": "P4_2/mnm", "property": "Bader charges", "method": {"name": "r²SCAN+U (U = 1.7 eV on Mn), with Bader's analysis of the density", "program": "our DFT code", "known_error": "In our tests on over 100 crystals, our DFT code's and VASP's mean charges of an element differed by 0.01 e in the median, and by about 0.3 e at most, in perchlorates, where our DFT code's match a calculation with all the electrons."}, "notes": ["A Bader charge is not an oxidation state: in a salt it's usually smaller, and in an alloy it also counts how the atoms share the space.", "Our own script averages the atoms' charges, and gives any maximum of the density on a bond between two like atoms of a non-metal or metalloid to those atoms.", "The remaining notes are on the crystal's structure and ground state.", "In our tests on five chlorides and bromides, the gap in r²SCAN with a U was up to 1.5 eV too narrow. We have tested no fluoride, whose gap may be several eV too narrow.", "r²SCAN+U can choose the wrong magnetic order, or give one to a crystal that really has none."], "structure": {"cell": {"a": 4.827, "c": 9.751}, "sites": [["Zn", "2a", 0, 0, 0], ["Mn", "4e", 0, 0, 0.3337], ["F", "4f", 0.2968, 0.2968, 0], ["F", "8j", 0.3077, 0.3077, 0.3392]], "relaxed_in": "r²SCAN+U (U = 1.7 eV on Mn)", "starting_structure": "a calculated one from the Alexandria database"}, "values": {"mean_charges_e": {"Zn": 1.53, "Mn": 1.66, "F": -0.81}, "mean_basin_volumes_Å3": {"Zn": 8.7, "Mn": 10.1, "F": 14.1}}, "ground_state": {"method": "r²SCAN+U", "program": "our DFT code", "energy_above_hull_meV_per_atom": 3, "magnetic_order": "antiferromagnetic"}, "run_times": {"this_property": ["Our DFT code, r²SCAN+U single point with Bader charges (18 atoms, 192 k-points, spin-polarised): 32 s on 16 vCPUs (AMD EPYC)."]}}